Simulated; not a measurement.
{"molecule": "Ru(OH)", "what": "The cross section and rate for the ionisation of hydroxoruthenium by electrons, with its polarisability, in the gas", "formula": "HORu", "ligands": {"OH": "hydroxo"}, "about": "Each species is calculated as one molecule in vacuum, in its lowest form found. Molecules are chosen to fill series, and some have never been made.", "series": ["The ions of M(OH), in the gas", "The ions of RuX, in the gas", "The ions of RuOₙ(OH), in the gas", "The ions of RuFₙ(OH), in the gas", "The ions of RuClₙ(OH), in the gas", "The ions of Ru(OH)ₙ, in the gas"], "method": {"structure": "The lowest form found of the neutral, a quartet, from starts that the learned potential OrbMol-v2 proposed. It was relaxed in ωB97X-D3(BJ), in PySCF.", "cross_section": "The binary-encounter-Bethe (BEB) model of Kim and Rudd (Phys. Rev. A 50, 3954), a formula with no fitted constant, on the binding and kinetic energies of Hartree–Fock orbitals from PySCF 2.15.1. Those are in def2-TZVP. The level with the largest share (91%) of the orbital that ωB97X-D3(BJ)'s ion lacks is moved to ωB97M-V's vertical ionisation energy, as is any that lies above that, and the others keep Hartree–Fock's energies, which are often too deep. The rates depend strongly on those levels, so they're rougher than the peak. It's the total over all the ions that a collision gives, but leaves out excitation followed by autoionisation. Orbitals of like energies are listed together. Atoms beyond Ne have that basis uncontracted, and SBKJC core potentials, after Huo and Kim (Chem. Phys. Lett. 319, 576). Ionisation from those cores is left out.", "on_G₀W₀'s_levels": "The same sum, on ωB97X-D3(BJ)'s orbitals in that basis, with their binding energies from PySCF's G₀W₀ (density-fitted, by analytic continuation), and with no level moved. Each estimates a band of the photoelectron spectrum, without spin–orbit coupling, though beyond about 20 eV a real band often breaks up into satellites. Levels that DFT puts deeper than 40 eV only keep DFT's energies, and are marked so. A level's make-up is Löwdin's, in the free atoms' orbitals. Each spin has levels of its own, which only roughly stand for the ion's multiplets.", "dipole_and_polarisability": "ωB97M-V without its VV10 term, in PySCF, with all electrons in x2c-TZVPPall and diffuse functions. The polarisability is the electronic part alone, from the dipole in small static fields."}, "checks_against_measurements": ["On 1 measured peak cross section of a transition metal's compound, BEB on Hartree–Fock's levels is off by 0.30 Å² (2.0%), but that is too few to judge. BEB on G₀W₀'s levels is off by 9.7%.", "The rates, and the cross sections away from the peak, aren't checked.", "On 23 measured first photoelectron bands of transition metals' compounds (mostly closed shells), G₀W₀ is off by a mean of 0.25 eV (2.6%) and at most 0.7 eV, which passes the limit of 5% that was set beforehand. Their deeper levels aren't checked.", "On 16 measured polarisabilities (of hydrides, halides, three metallocenes and OsO4), ωB97M-V is off by a mean of 0.31 Å³ (3.6%), which passes the limit of 6% that was set beforehand, as do its trends. It had no case like this one, so this counts as unchecked."], "vertical_ionisation_energy_eV": {"ωB97M-V": 7.8, "PBE0-D3(BJ)": 7.73, "r²SCAN-D4": 7.71, "B2GP-PLYP-D3(BJ)": 7.72, "CCSD(T)": 7.67}, "Hartree–Fock_orbitals_[binding_eV,kinetic_eV,electrons]": [[8.6, 55.1, 1], [8.6, 67.5, 1, "moved to the ionisation energy"], [9.0, 65.3, 1], [9.9, 68.0, 1], [10.2, 69.2, 1], [11.0, 54.7, 1], [11.0, 66.9, 1], [11.9, 68.1, 1], [12.1, 59.2, 1], [13.1, 60.6, 1], [13.4, 60.5, 1], [15.6, 52.1, 1], [16.0, 53.0, 1], [32.8, 73.4, 2], [55.6, 60.1, 3], [61.4, 59.5, 3], [83.4, 37.2, 1], [88.1, 36.8, 1], [556.7, 794.5, 2]], "BEB_cross_section_Å²": {"8 eV": 0.0133, "10 eV": 0.305, "12 eV": 0.903, "15 eV": 2.07, "20 eV": 3.86, "30 eV": 6.08, "50 eV": 7.83, "70 eV": 8.27, "100 eV": 8.18, "200 eV": 6.76, "500 eV": 4.13, "1000 eV": 2.55}, "its_peak": {"eV": 78, "Å²": 8.3}, "BEB_rate_coefficient_for_Maxwellian_electrons_m³_per_s": {"kT = 2 eV": {"value": 4.6e-16, "with_the_methods'_highest_and_lowest_ionisation_energies": [4.6e-16, 4.8e-16]}, "kT = 3 eV": {"value": 2.9e-15, "with_the_methods'_highest_and_lowest_ionisation_energies": [2.9e-15, 3e-15]}, "kT = 5 eV": {"value": 1.5e-14, "with_the_methods'_highest_and_lowest_ionisation_energies": [1.5e-14, 1.5e-14]}, "kT = 10 eV": {"value": 6.6e-14, "with_the_methods'_highest_and_lowest_ionisation_energies": [6.6e-14, 6.6e-14]}}, "on_G₀W₀'s_levels": {"G₀W₀_levels_[binding_eV,kinetic_eV,electrons,make-up]": [[7.3, 66.3, 1, "89% Ru 4d"], [7.7, 64.3, 1, "98% Ru 4d"], [7.8, 51.9, 1, "49% Ru 4d, 24% O 2p"], [8.6, 69.3, 2, "71% Ru 4d, 25% O 2p"], [9.2, 65.8, 1, "100% Ru 4d"], [9.9, 67.1, 1, "100% Ru 4d"], [10.2, 55.6, 1, "87% O 2p"], [11.0, 60.1, 1, "80% O 2p"], [11.7, 59.9, 2, "60% O 2p, 38% Ru 4d"], [15.0, 54.9, 2, "68% O 2p"], [28.6, 74.5, 2, "76% O 2s"], [50.5, 60.3, 3, "100% Ru 4p", "DFT's"], [53.0, 60.1, 3, "100% Ru 4p", "DFT's"], [74.1, 37.4, 1, "99% Ru 4s", "DFT's"], [76.3, 37.3, 1, "99% Ru 4s", "DFT's"], [521.4, 793.9, 2, "100% O 1s", "DFT's"]], "BEB_cross_section_Å²": {"8 eV": 0.0881, "10 eV": 0.782, "12 eV": 1.78, "15 eV": 3.32, "20 eV": 5.41, "30 eV": 7.85, "50 eV": 9.66, "70 eV": 10.1, "100 eV": 9.82, "200 eV": 7.97, "500 eV": 4.81, "1000 eV": 2.94}, "its_peak": {"eV": 73, "Å²": 10.1}, "BEB_rate_coefficient_for_Maxwellian_electrons_m³_per_s": {"kT = 2 eV": 9.2e-16, "kT = 3 eV": 5e-15, "kT = 5 eV": 2.3e-14, "kT = 10 eV": 8.9e-14}, "agreement": "Its first level, at 7.33 eV, is 5% below ωB97M-V's vertical ionisation energy without its spin–orbit shift. Its peak is 21% above that on Hartree–Fock's levels, and its rate at kT = 3 eV is 72% above theirs."}, "in_ωB97M-V": {"dipole_moment_D": 3.31, "mean_polarisability_Å³": 6.91}, "atoms_in_ωB97X-D3(BJ)_Å": "Ru 0.000 0.000 0.000; O 0.670 -0.274 1.763; H 1.293 -0.997 1.878", "run_times": ["ωB97X-D3(BJ) relaxations of a neutral species, with its vibrations, and its single points in four functionals and with spin–orbit coupling, and its ions at that structure, its Hartree–Fock orbitals and its dipole in small fields, in PySCF (3 atoms): 495 s on 4 vCPUs (AMD EPYC).", "ωB97X-D3(BJ) single points of a neutral and its cation, with the neutral's Hartree–Fock orbitals and G0W0 levels, in PySCF (3 atoms): 49 s on 4 vCPUs (AMD EPYC)."]}